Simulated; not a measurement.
{"formula": "AsS2", "space_group": "C2", "property": "Seebeck coefficient against doping and temperature", "of": {"carriers": "holes"}, "method": {"name": "Boltzmann equation at a constant relaxation time, on HSE06's bands with spin–orbit coupling, as our own script fitted them to its levels and r²SCAN's", "program": "The DFT code and BoltzTraP2 26.3.1", "known_error": "In our only tests with gaps over 1 eV in r²SCAN, on three oxides and TiCoSb, whose gaps reach 2.2 eV, it fell short of all 14 measured coefficients, typically by a third."}, "notes": ["BoltzTraP2 interpolated the bands from 367 k-points that symmetry leaves distinct, and misses further points near the edges by about 2 meV.", "Each mass is that of one parabolic band with as many holes and the same conductivity or Seebeck coefficient.", "While one sign of carrier conducts, the coefficient depends on how the relaxation time changes with energy, and not on its length. The second set of values has scattering in proportion to the density of states, which in doped crystals missed measurements by more, nearly always falling short, and sometimes had the wrong sign.", "The highest power factor is sought among the dopings of 10¹⁷ to 10²¹ per cm³ that give the coefficient the carriers' own sign, and leave the Fermi level within 0.5 eV of the gap.", "Doping only moves the Fermi level in the static crystal's bands, which is crude at 10²¹ per cm³. Phonon drag and polarons are left out, and whether the crystal can be so doped or so heated isn't calculated.", "The remaining notes are on the crystal's structure and ground state.", "The gap in r²SCAN+rVV10 is typically 20 to 30% too narrow, by our tests."], "caution": "Some of these results are doubtful; see the notes after them.", "structure": {"cell": {"a": 14.36, "b": 4.114, "c": 11.344, "beta": 122.79}, "sites": [["As", "4c", 0.1321, 0, 0.4415], ["As", "4c", 0.1837, 0.9013, 0.0598], ["S", "4c", 0.031, 0.2404, 0.9368], ["S", "4c", 0.0848, 0.3411, 0.5635], ["S", "4c", 0.1711, 0.7656, 0.8589], ["S", "4c", 0.207, 0.3655, 0.3583]], "relaxed_in": "r²SCAN+rVV10", "starting_structure": "a calculated one from the Open Quantum Materials Database"}, "values": {"net_doping_per_cm3": [1e+18, 1e+19, 1e+20, 1e+21], "seebeck_coefficient_microvolt_per_K": {"300 K": [546, 350, 170, 55], "600 K": [649, 451, 259, 101], "900 K": [705, 507, 312, 134]}, "seebeck_coefficient_with_scattering_by_density_of_states_microvolt_per_K": {"300 K": [480, 286, 115, 22], "600 K": [580, 383, 194, 49], "900 K": [637, 440, 246, 78]}, "seebeck_coefficient_by_axis_microvolt_per_K": {"best conducting": {"300 K": [546, 350, 168, 60], "600 K": [644, 446, 253, 110], "900 K": [716, 518, 322, 144]}, "second": {"300 K": [550, 354, 174, 50], "600 K": [657, 459, 267, 91], "900 K": [695, 497, 302, 121]}, "third": {"300 K": [507, 310, 126, 36], "600 K": [607, 410, 221, 88], "900 K": [675, 478, 285, 127]}}, "conductivity_over_relaxation_time_1e18_per_ohm_m_s": {"300 K": [0.043, 0.42, 4.1, 34], "600 K": [0.038, 0.38, 3.7, 32], "900 K": [0.034, 0.34, 3.3, 29]}, "conductivity_over_relaxation_time_by_axis_1e18_per_ohm_m_s": {"best conducting": {"300 K": [0.064, 0.64, 6.1, 52], "600 K": [0.056, 0.56, 5.5, 50], "900 K": [0.051, 0.51, 5.1, 47]}, "second": {"300 K": [0.059, 0.59, 5.7, 49], "600 K": [0.055, 0.55, 5.4, 44], "900 K": [0.048, 0.48, 4.7, 39]}, "third": {"300 K": [0.0051, 0.05, 0.4, 2.0], "600 K": [0.0032, 0.032, 0.29, 1.9], "900 K": [0.0024, 0.024, 0.23, 1.7]}}, "fermi_level_below_the_valence_band_top_eV": {"300 K": [-0.1, -0.04, 0.04, 0.2], "600 K": [-0.26, -0.14, -0.01, 0.18], "900 K": [-0.44, -0.26, -0.08, 0.16]}, "conductivity_mass_in_electron_masses": {"300 K": [0.66, 0.66, 0.69, 0.82], "600 K": [0.74, 0.74, 0.76, 0.88], "900 K": [0.83, 0.83, 0.84, 0.97]}, "seebeck_mass_in_electron_masses": {"300 K": [1.5, 1.5, 1.6, 1.9], "600 K": [1.7, 1.7, 1.7, 1.8], "900 K": [1.7, 1.7, 1.7, 1.7]}, "highest_power_factor_over_relaxation_time_1e10_W_per_m_K2_s": {"300 K": 12, "600 K": 35, "900 K": 54}, "doping_at_that_power_factor_per_cm3": {"300 K": 2e+20, "600 K": 5e+20, "900 K": 7e+20}, "seebeck_coefficient_at_that_power_factor_microvolt_per_K": {"300 K": 115, "600 K": 137, "900 K": 161}, "gap_of_these_bands_eV": 2.46}, "ground_state": {"method": "r²SCAN+rVV10", "program": "dft", "energy_above_hull_meV_per_atom": 16, "magnetic_order": "none"}, "notes_on_the_results": {"notes": ["The bands are r²SCAN's, corrected by a fit to HSE06's own levels at 53 k-points. Near the edges the fit misses a point that is left out of it by about 7 meV, on average.", "The bands have a gap of 2.46 eV, against a gap of 1.86 eV in r²SCAN with spin–orbit coupling.", "Within 0.3 eV of their top, the valence bands have maxima at a point near k = (1, 0.25, 0) (2 valleys) and at a point near k = (1, 0.25, −0.5) (2 valleys, 0.09 eV lower). Here k is in the reciprocal axes of the conventional cell. Near the conduction band's bottom the fit misses one of HSE06's own levels by 28 meV. Valleys with a barrier of under 15 meV between them count as one.", "The values without an axis are for grains of all orientations side by side. In so low a symmetry the axes are the conductivity's principal ones, which are found anew at each doping and temperature. It can conduct under 5% as well along the third as it does at best, so the coefficient there is of little use."]}, "run_times": {"this_property": ["r²SCAN single point, 2 runs (12 atoms): 11 s (36 k-points) and 19 s (144 k-points) on 4 vCPUs (AMD EPYC).", "r²SCAN single point with band energies (12 atoms, 36 k-points, bands at 88 k-points): 11 s on 16 vCPUs (AMD EPYC).", "r²SCAN single point with band energies (12 atoms, 36 k-points, bands at 39 k-points): 18 s on 4 vCPUs (AMD EPYC).", "r²SCAN+SOC single point with band energies, 7 runs (12 atoms, 36 k-points): from 13 s (bands at 11 k-points) to 49 s (bands at 108 k-points) on 16 vCPUs (AMD EPYC), summing to 3.7 min.", "Gaussian-process model of a hybrid's correction to the bands, 4 runs: 2 to 5 s each on 4 vCPUs (AMD EPYC), summing to 13 s.", "HSE06+SOC single point with band energies, 3 runs (12 atoms, 24 k-points, light settings): from 2.9 min (bands at 12 k-points) to 4.2 min (bands at 18 k-points) on 16 vCPUs (AMD EPYC), summing to 11 min.", "BoltzTraP2, band interpolation and Boltzmann transport (12 atoms, 26 bands, 367 irreducible k-points): 6 s on 4 vCPUs (AMD EPYC).", "BoltzTraP2, band interpolation and search for valleys (12 atoms, 26 bands, 367 irreducible k-points): 3 s on 4 vCPUs (AMD EPYC).", "Together these used 4.1 vCPU-hours."]}}